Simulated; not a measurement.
{"formula": "RbGaH2", "space_group": "Pnma", "property": "large polarons", "method": {"name": "r²SCAN, by Fröhlich's model and Feynman's solution of it, from the band masses, the Born charges and the vibrations at Γ", "program": "dft", "known_error": "In our tests on six simple semiconductors and halides, the electrons' coupling lay within 20% of the value that follows from measurements in five (listed by Devreese, arXiv:cond-mat/0004497) and was half of it in CuCl (whose measured phonon we took from memory), and holes, edges of d or f bands and compounds of Pb, Bi or Po weren't tested."}, "notes": ["Masses are in electron masses, at the polar phonons' energy from each band edge, and α is the Fröhlich coupling. The model leaves out short-range forces, which can trap a carrier whatever its α.", "Here k is in the reciprocal vectors of the cell that is given.", "The remaining notes are on the crystal's structure and ground state.", "The gap in r²SCAN is typically 20 to 30% too narrow, by our tests."], "structure": {"cell": {"a": 7.464, "b": 4.488, "c": 9.462}, "sites": [["Rb", "4c", 0.1235, 0.25, 0.1746], ["Ga", "4c", 0.0629, 0.25, 0.5342], ["H", "4c", 0.1003, 0.25, 0.7057], ["H", "4c", 0.2757, 0.25, 0.4821]], "relaxed_in": "r²SCAN", "starting_structure": "a measured one, of the deuterated compound, from the Crystallography Open Database"}, "values": {"electron_frohlich_coupling": 1.32, "electron_polaron_binding_meV": 53, "electron_polaron_mass_m_e": 0.35, "hole_frohlich_coupling": 1.9, "hole_polaron_binding_meV": 76, "hole_polaron_mass_m_e": 0.49, "mean_longitudinal_polar_phonon_meV": 40}, "ground_state": {"method": "r²SCAN", "program": "dft", "energy_above_hull_meV_per_atom": 0, "magnetic_order": "none"}, "notes_on_the_results": {"notes": ["ε∞ is 4.76 and ε₀ is 7.77, and 1/ε∞ − 1/ε₀, as a mean over directions, is 0.0919. The longitudinal polar modes that screen most lie between 11 and 194 meV. One mean stands for them only roughly.", "Electrons, at the zone-boundary point k = (0.5, 0, 0): the conductivity mass is 0.26, and α uses ⟨√m⟩² = 0.35, over 2 bands. Summed over the polar modes, α is 1.32, and with a mean phonon of 39 meV the length √(ħ/2mω) is 16.5 Å. The polaron is bound by 52.9 meV, and its mass is 0.35. With the band's anisotropy, the coupling adds to the polaron's mass, to first order, as α = 1.60 would in a round band. By direction and band, the masses run from about 0.11 to 2.0 or more, so one mass stands for them only roughly.", "Holes, at Γ: the conductivity mass is 0.27, and α uses ⟨√m⟩² = 0.61. Summed over the polar modes, α is 1.90, and with a mean phonon of 39 meV the length √(ħ/2mω) is 12.6 Å. The polaron is bound by 76.0 meV, and its mass is 0.49. With the band's anisotropy, the coupling adds to the polaron's mass, to first order, as α = 3.03 would in a round band. By direction and band, the masses run from about 0.091 to 4.4 or more, so one mass stands for them only roughly.", "Each band within 0.12 eV of an edge is calculated out to 0.4 Å⁻¹ from it, and interpolated smoothly between the calculated directions. The conductivity mass is from the carriers' mean squared speed in those bands, by Boltzmann's weights. Their kT is set to two fifths of the phonons' energy, so that a parabolic band's current would be carried at that energy.", "For the coupling and the range of masses, a band is taken as a parabola in each direction, which understates α and the polaron's mass where it flattens further out. Where it doesn't reach the phonons' energy, the parabola is fitted where it comes nearest to that, and is rough. In the coupling, a split-off band counts by its Boltzmann factor at 300 K, or is left out if it's over 0.04 eV away and flat in some direction. A polaron's mass is the conductivity mass times the factor that Feynman's whole solution gives for the ellipsoid that best fits its band."]}, "run_times": {"this_property": ["r²SCAN DFPT Γ-point phonons, permittivity and Born charges with their ground state (16 atoms, 54 k-points, 588-point k-mesh for the density and further k-points of its own for the field's response): 2.6 min on 16 vCPUs (AMD EPYC).", "r²SCAN single point with band energies, 2 runs (16 atoms, 45 k-points, bands at 56 k-points): 5 to 7 s each on 16 vCPUs (AMD EPYC).", "r²SCAN single point with band energies (16 atoms, 45 k-points, bands at 7 k-points): 11 s on 4 vCPUs (Intel Xeon).", "r²SCAN single point with band energies (16 atoms, 45 k-points, bands at 169 k-points): 37 s on 4 vCPUs (Intel Xeon).", "Together these used 48 vCPU-minutes."]}}